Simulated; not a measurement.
{"formula": "AgAsSe2", "space_group": "R-3m", "property": "dielectric response", "method": {"name": "r²SCAN perturbation theory, at 0 K", "program": "dft", "known_error": "In our tests against measurements, in r²SCAN, electronic permittivities over 5, in transition metals' compounds, were typically 16% too high (12 crystals)."}, "notes": ["The indices and the reflectance, at normal incidence, hold well below the gap and above the vibrations, and the polarisability is by Clausius and Mossotti's relation. A single permittivity is a mean over directions, and the single index and the reflectance follow from the mean electronic permittivity. The principal indices are listed lowest first, and the birefringence is their spread.", "Tensors have x along a and y in the plane of a and b, and a Born tensor is that of the atom at its site's listed position, with a row for each direction of the field.", "The listed frequencies are harmonic, at Γ and transverse, with each degenerate set given once, and a negative one is imaginary. Stability away from Γ wasn't calculated.", "The remaining notes are on the crystal's structure and ground state.", "A real form can lie above another if it is made at high pressure or temperature. DFT can also misrank two forms, as r²SCAN puts rutile above anatase, and hcp Co above bcc.", "r²SCAN puts Cu's and Ag's filled d levels too high, so such a compound's gap is typically 0.6 to 1.1 eV too narrow, and can close."], "caution": "Some of these results are doubtful; see the notes after them.", "values": {"static_permittivity": null, "electronic_permittivity": 28.2, "ionic_permittivity": null, "refractive_index": 5.31, "principal_refractive_indices": [4.372, 5.72, 5.72], "birefringence": 1.348, "reflectance_below_the_gap": 0.466, "electronic_polarisability_Å3_per_formula_unit": 18.4, "static_permittivity_tensor": null, "electronic_permittivity_tensor": [[32.7, 0, 0], [0, 32.7, 0], [0, 0, 19.1]], "born_charges_e": [{"site": "Ag", "mean": 2.24, "tensor": [[2.06, 0, 0], [0, 2.06, 0], [0, 0, 2.61]]}, {"site": "As", "mean": 6.33, "tensor": [[8.31, 0, 0], [0, 8.31, 0], [0, 0, 2.37]]}, {"site": "Se", "mean": -4.29, "tensor": [[-5.18, 0, 0], [0, -5.18, 0], [0, 0, -2.49]]}], "infrared_active_frequencies_cm-1": [-18, 83, 86, 201], "permittivity_that_each_adds": null, "other_optical_frequencies_cm-1": [134, 165], "highest_polar_longitudinal_frequency_cm-1": 212}, "structure": {"cell": {"a": 3.893, "c": 19.609}, "sites": [["Ag", "3a", 0, 0, 0], ["As", "3b", 0, 0, 0.5], ["Se", "6c", 0, 0, 0.2455]], "relaxed_in": "r²SCAN", "starting_structure": "a measured one from the Crystallography Open Database"}, "ground_state": {"method": "r²SCAN", "program": "dft", "energy_above_hull_meV_per_atom": 69, "magnetic_order": "none"}, "notes_on_the_results": {"notes": ["The least direct gap is only 0.94 eV in r²SCAN, whose gaps are usually too narrow, so the electronic permittivity and the figures that follow from it may be too large. In our tests r²SCAN's ε∞ was 7% above measurement in GaAs, but 29% in Cu₂O, whose band edge has d states.", "The static permittivity is too unsure to count as a result. A polar vibration, at 18i cm⁻¹, is too near zero to tell whether the crystal would distort, since for such a vibration a real frequency under 20 cm⁻¹ can't be told from an imaginary one. From the electrons and the real vibrations alone, the static permittivity would be 35.4 in the plane of a and b and 33.4 along c, with a mean of 34.7.", "The lowest optical vibration's kinetic energy is 47% Se and 46% As, and the highest one's 76% As and 20% Se.", "With so narrow a gap the electronic permittivity can be far off.", "The structure's symmetry forbids piezoelectricity.", "The remaining notes are on the crystal's structure and ground state.", "The crystal lies 69 meV per atom above another structure of this formula, one built by analogy with a form of AgAsS₂, in space group R-3."]}, "run_times": {"this_property": ["r²SCAN DFPT Γ-point phonons, permittivity and Born charges with their ground state (4 atoms, 256 k-points, 864-point k-mesh for the density and further k-points of its own for the field's response): 84 s on 4 vCPUs (AMD EPYC).", "r²SCAN DFPT Γ-point phonons with their ground state (4 atoms, 1,323 k-points): 21 s on 16 vCPUs (AMD EPYC).", "Together these used 11 vCPU-minutes."]}}